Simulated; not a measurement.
{"formula": "KPrS2", "space_group": "R-3m", "property": "Seebeck coefficient against doping and temperature", "of": {"carriers": "electrons"}, "method": {"name": "Boltzmann equation at a constant relaxation time, on HSE06's bands without spin–orbit coupling, as our own script fitted them to its levels and r²SCAN's", "program": "Our DFT code and BoltzTraP2 26.3.1", "known_error": "In our only tests with gaps over 1 eV in r²SCAN, on three oxides and TiCoSb, whose gaps reach 2.2 eV, it fell short of all 14 measured coefficients, typically by a third. Those tests were with spin–orbit coupling."}, "notes": ["BoltzTraP2 interpolated the bands from 314 k-points that symmetry leaves distinct, and misses further points near the edges by about 2 meV.", "Each mass is that of one parabolic band with as many electrons and the same conductivity or Seebeck coefficient.", "The values without an axis are for grains of all orientations side by side.", "While one sign of carrier conducts, the coefficient depends on how the relaxation time changes with energy, and not on its length. The second set of values has scattering in proportion to the density of states, which in doped crystals missed measurements by more, nearly always falling short, and sometimes had the wrong sign.", "The highest power factor is sought among the dopings of 10¹⁷ to 10²¹ per cm³ that give the coefficient the carriers' own sign, and leave the Fermi level within 0.5 eV of the gap.", "Doping only moves the Fermi level in the static crystal's bands, which is crude at 10²¹ per cm³. Phonon drag and polarons are left out, and whether the crystal can be so doped or so heated isn't calculated.", "The remaining notes are on the crystal's structure and ground state.", "Pr is calculated as trivalent, with its 4f electrons held in the core, so their moment and levels are left out. Its PAW file is pslibrary's, regenerated with an added f projector that was set by agreement with VASP.", "The gap in r²SCAN+rVV10 is usually too narrow, but the 4f levels that are left out, above all Pr's and Tb's, can really lie inside a wide gap, and make the real one narrower still."], "caution": "Some of these results are doubtful; see the notes after them.", "values": {"net_doping_per_cm3": [1e+18, 1e+19, 1e+20, 1e+21], "seebeck_coefficient_microvolt_per_K": {"300 K": [-532, -336, -154, -42], "600 K": [-624, -426, -234, -82], "900 K": [-678, -480, -285, -116]}, "seebeck_coefficient_with_scattering_by_density_of_states_microvolt_per_K": {"300 K": [-481, -286, -115, -21], "600 K": [-572, -375, -186, -45], "900 K": [-624, -426, -232, -70]}, "seebeck_coefficient_by_axis_microvolt_per_K": {"a": {"300 K": [-533, -336, -155, -43], "600 K": [-626, -428, -236, -85], "900 K": [-682, -484, -289, -122]}, "c": {"300 K": [-530, -334, -151, -37], "600 K": [-618, -420, -227, -69], "900 K": [-666, -468, -272, -95]}}, "conductivity_over_relaxation_time_1e18_per_ohm_m_s": {"300 K": [0.051, 0.51, 5.0, 45], "600 K": [0.049, 0.49, 4.8, 44], "900 K": [0.047, 0.47, 4.6, 43]}, "conductivity_over_relaxation_time_by_axis_1e18_per_ohm_m_s": {"a": {"300 K": [0.057, 0.57, 5.6, 52], "600 K": [0.055, 0.55, 5.5, 51], "900 K": [0.053, 0.53, 5.3, 50]}, "c": {"300 K": [0.039, 0.39, 3.8, 31], "600 K": [0.036, 0.36, 3.6, 30], "900 K": [0.033, 0.33, 3.3, 27]}}, "fermi_level_above_the_conduction_band_bottom_eV": {"300 K": [-0.1, -0.03, 0.04, 0.25], "600 K": [-0.25, -0.12, 0.01, 0.24], "900 K": [-0.42, -0.24, -0.05, 0.22]}, "conductivity_mass_in_electron_masses": {"300 K": [0.56, 0.56, 0.56, 0.63], "600 K": [0.58, 0.58, 0.58, 0.64], "900 K": [0.6, 0.6, 0.61, 0.66]}, "seebeck_mass_in_electron_masses": {"300 K": [1.4, 1.4, 1.4, 1.4], "600 K": [1.4, 1.4, 1.4, 1.4], "900 K": [1.4, 1.4, 1.4, 1.4]}, "highest_power_factor_over_relaxation_time_1e10_W_per_m_K2_s": {"300 K": 12, "600 K": 33, "900 K": 59}, "doping_at_that_power_factor_per_cm3": {"300 K": 1e+20, "600 K": 4e+20, "900 K": 7e+20}, "seebeck_coefficient_at_that_power_factor_microvolt_per_K": {"300 K": -131, "600 K": -135, "900 K": -138}, "gap_of_these_bands_eV": 3.12}, "structure": {"cell": {"a": 4.206, "c": 21.872}, "sites": [["K", "3a", 0, 0, 0], ["Pr", "3b", 0, 0, 0.5], ["S", "6c", 0, 0, 0.2375]], "relaxed_in": "r²SCAN+rVV10", "starting_structure": "a measured one from the Crystallography Open Database"}, "ground_state": {"method": "r²SCAN+rVV10", "program": "our DFT code", "energy_above_hull_meV_per_atom": 0, "magnetic_order_without_4f_moments": "none"}, "notes_on_the_results": {"notes": ["The bands are r²SCAN's, corrected by a fit to HSE06's own levels at 56 k-points. Near the edges the fit misses a point that is left out of it by about 1 meV, on average.", "The bands have a gap of 3.12 eV, against a gap of 2.57 eV in r²SCAN. The 4f electrons of Pr are held in the core. That leaves out their moments, which would scatter the carriers, and their levels, which may lie in the gap and trap them.", "Within 0.3 eV of their bottom, the conduction bands have minima at the zone-boundary point k = (0, 0.5, 1) (3 valleys). Here k is in the reciprocal axes of the conventional cell. Valleys with a barrier of under 15 meV between them count as one.", "These bands leave out spin–orbit coupling, which our DFT code can't give with the PAW files that we made to hold 4f in the core. It would change the coefficient wherever it splits or moves a band's edge. In VASP's r²SCAN, the bands have a gap of 2.54 eV with it, and a gap of 2.59 eV without.", "The remaining notes are on the crystal's structure and ground state.", "Learned potentials relaxed some other structures of this formula and put them higher, and DFT didn't calculate them, so one may still be lower."]}, "run_times": {"this_property": ["Our DFT code, r²SCAN single point, 2 runs (4 atoms): 5 s (392 k-points) and 7 s (108 k-points) on 4 vCPUs (AMD EPYC).", "Our DFT code, r²SCAN single point with band energies, 7 runs (4 atoms, 108 k-points): from 5 s (bands at 8 k-points) to 10 s (bands at 174 k-points) on 4 vCPUs (AMD EPYC), summing to 49 s.", "Gaussian-process model of a hybrid's correction to the bands, 3 runs: 1 s each on 4 vCPUs (Intel Xeon), summing to 3 s.", "Our DFT code, HSE06 single point with band energies, 2 runs (4 atoms, 49 k-points, light settings): 67 s (bands at 20 k-points) and 75 s (bands at 28 k-points) on 16 vCPUs (AMD EPYC).", "BoltzTraP2, band interpolation and Boltzmann transport (4 atoms, 4 bands, 314 irreducible k-points): 5 s on 4 vCPUs (Intel Xeon).", "BoltzTraP2, band interpolation and search for valleys (4 atoms, 4 bands, 314 irreducible k-points): 4 s on 4 vCPUs (Intel Xeon).", "Together these used 43 vCPU-minutes."]}}